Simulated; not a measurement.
{"formula": "CdZnSe2", "space_group": "I-42d", "property": "Pockels effect", "method": {"name": "r²SCAN perturbation theory for χ⁽²⁾, the Raman tensors and the Born charges, and r²SCAN+rVV10 finite displacements for the vibrations at Γ, in a clamped cell at 0 K and at low optical frequency", "program": "The DFT code, with our own scripts for combining those by Veithen, Gonze and Ghosez's formula", "known_error": "In our tests on three crystals whose gaps in r²SCAN are under 1.5 eV, CdSe's r was 0.9 times the measured one, GaAs's 1.4 times, and CuCl's had the wrong sign."}, "notes": ["r is in Voigt's notation, with x, y and z along a, b and c. Symmetry gives the entries that aren't listed, and all change sign in the inverted crystal.", "Each largest value is over all polarisations of the light and directions of the field. The field's sense, which isn't given, is the one that makes r positive, and its parts' signs follow that.", "A field E changes the refractive index n by −n³rE/2.", "The remaining notes are on the crystal's structure and ground state.", "The gap in r²SCAN+rVV10 is typically 20 to 30% too narrow, by our tests."], "structure": {"cell": {"a": 5.895, "c": 11.604}, "sites": [["Cd", "4a", 0, 0, 0], ["Zn", "4b", 0, 0, 0.5], ["Se", "8d", 0.278, 0.25, 0.125]], "relaxed_in": "r²SCAN+rVV10", "starting_structure": "a calculated one from the Alexandria database"}, "values": {"largest_r_pm_per_V": 3.61, "largest_n3r_pm_per_V": 59.7, "largest_n3r_over_the_permittivity_along_the_field_pm_per_V": 6.14, "of_the_largest_r": {"light_polarised": "at θ = 56° from z and φ = 45° from x", "field": "at θ = 52° from z and φ = 45° from x", "electrons_part_pm_per_V": 3.02, "ions_part_pm_per_V": 0.59, "clamped_permittivity_along_the_field": 9.72, "vibrations_that_give_most": [{"frequency_cm-1": 63, "part_pm_per_V": 0.15, "kinetic_energy": "39% on Cd, 33% on Zn and 27% on Se"}, {"frequency_cm-1": 220, "part_pm_per_V": 0.09, "kinetic_energy": "63% on Se and 36% on Zn"}, {"frequency_cm-1": 184, "part_pm_per_V": 0.08, "kinetic_energy": "62% on Se and 30% on Cd"}]}, "r_pm_per_V": {"r63": -3.23, "r41": -3.06}, "electrons_parts_pm_per_V": {"r63": -2.59, "r41": -2.63}, "ions_parts_pm_per_V": {"r63": -0.64, "r41": -0.43}, "refractive_indices_for_light_polarised": {"across c": 2.554, "along c": 2.534}}, "ground_state": {"method": "r²SCAN+rVV10", "program": "dft", "energy_above_hull_meV_per_atom": 4, "magnetic_order": "none"}, "notes_on_the_results": {"notes": ["The electrons' response keeps r²SCAN's own gap, which is about 1.4 eV on its k-mesh, though a mesh can miss the band edges. The cell is clamped, as above its acoustic resonances, so the part that a piezoelectric strain adds is left out.", "The product n³r is largest for about the same light and field as r.", "The ratio of n³r to the clamped permittivity along the field is largest for about the same light and field as r."]}, "run_times": {"this_property": ["r²SCAN DFPT Raman tensors and χ⁽²⁾ with their ground state (8 atoms, 4×4×4 k-mesh, 8×8×8 k-mesh for the density and further k-points of its own for the field's response): 5.7 min on 16 vCPUs (AMD EPYC).", "r²SCAN+rVV10 finite-difference Γ-point phonons with their ground state (8 atoms, 147 k-points): 49 s on 16 vCPUs (AMD EPYC).", "r²SCAN DFPT permittivity and Born charges with their ground state (8 atoms, 147 k-points, further k-points of its own for the field's response): 32 s on 16 vCPUs (AMD EPYC).", "Together these used 1.9 vCPU-hours."]}}